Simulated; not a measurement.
{"formula": "BaSr2RhO6", "space_group": "P2_1/c", "property": "band gap", "method": {"name": "HSE06, without phonons or spin–orbit coupling", "program": "dft", "known_error": "In our one test on a magnet of a 4d or 5d metal HSE06's gap was about 2 eV wider than the measured one, and in 44 magnetic insulators of 3d metals it missed by 0.7 eV on average."}, "notes": ["Whether the gap is direct is judged in the zone of the magnetic cell, which is twice as large as the crystal's primitive cell and folds its bands.", "The remaining notes are on the crystal's structure and ground state.", "r²SCAN can choose the wrong magnetic order, or give one to a crystal that really has none."], "caution": "The crystal's structure or ground state is in some doubt; see the notes after the results.", "values": {"band_gap_eV": 1.51, "gap_type": "indirect, but nearly direct", "least_direct_gap_eV": 1.54}, "structure": {"cell": {"a": 5.813, "b": 6.309, "c": 10.204, "beta": 123.99}, "sites": [["Ba", "2a", 0, 0, 0], ["Sr", "4e", 0.2199, 0.0489, 0.7343], ["Rh", "2d", 0.5, 0, 0.5], ["O", "4e", 0.1902, 0.1603, 0.4662], ["O", "4e", 0.2598, 0.7493, 0.9113], ["O", "4e", 0.4069, 0.0808, 0.2926]], "relaxed_in": "r²SCAN", "starting_structure": "a calculated one from the Alexandria database"}, "ground_state": {"method": "r²SCAN", "program": "dft", "energy_above_hull_meV_per_atom": 92, "band_gap_eV": 0.69, "magnetic_order": "antiferromagnetic"}, "notes_on_the_results": {"notes": ["The remaining notes are on the crystal's structure and ground state.", "The ground state leaves out spin–orbit coupling, which is strong on Rh, and can change or remove the moments, and with them the order and any gap."]}, "run_times": {"this_property": ["HSE06 single point with band energies (40 atoms, 12 k-points, bands at 6 k-points, spin-polarised): 84 s on 32 vCPUs (AMD EPYC)."]}}